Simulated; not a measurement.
{"fragment": "Mo(NH3)Br2", "formula": "MoH3NBr2", "face": "β-Mo₂N(001)", "about": "Part of a network of reactions for the thermal atomic layer deposition of Mo2N on itself. The slab was cut from the crystal at rev-vdW-DF2's lattice (a = 4.244, c = 7.987 Å), and is 10.3 Å thick, with its lowest 67% of atoms held and Mo and N outermost. In rev-vdW-DF2 it had the lowest surface energy of 12 endings with the film's own formula, of 8 low-index faces that aren't polar, each in its smallest cell. In rev-vdW-DF2's tests of this slab with Cl, CO and an adatom, a finer k-mesh than the energies' moved an energy of adsorption by up to 0.03 eV (1.3%), a wider cell (where the site was the same) by 0.01 eV (0.4%), and more held layers by 0.01 eV (0.6%), where the percentages are of those energies' mean size. In rev-vdW-DF2 3.5% of the bulk crystal's phonon modes are imaginary, down to 125i cm⁻¹, so it may distort, though this slab didn't. By that functional's static energies this ending would take up more N wherever the film is stable, so a lone fragment here binds to a face that would probably be partly covered. Vibrations are taken on a rigid slab, so by the reduced mass the stretch of a bond to one of its N, other than H's, can be a quarter or more too low. The film is taken to be this form of the crystal, though it may grow in another, or be amorphous.", "method": "Plane-wave PAW DFT. rev-vdW-DF2 made the structures and vibrations, from starts that learned potentials proposed, and r²SCAN+rVV10, optB88-vdW and RPBE are single points on those structures. optB88-vdW is close kin to rev-vdW-DF2, so their agreement shows little, and RPBE has no dispersion, so it binds large fragments too weakly. A star marks what is adsorbed. Each fragment is alone in its cell on a clean face, where a film that grows is crowded and rough. Energies are electronic, with no zero-point energy unless they say so. The slab is Mo72N36, with its lowest 72 atoms held, in a cell of 1.08 nm² by 27.5 Å, with a dipole correction. Its k-mesh is 2×2 shifted for structures and 3×3 shifted for energies, which are extrapolated from a Gaussian smearing of 0.2 eV. Each energy had a search for lower electronic states. rev-vdW-DF2's also tested for a magnet, and the other methods have spin only where it found one. Free molecules and solids were relaxed in rev-vdW-DF2 too, in cells and meshes of their own, and each method has one cutoff for them and the slab. Atoms count as bonded within 1.22 times the sum of their covalent radii plus 0.1 Å, and hollows of different stacking aren't told apart. Wavenumbers are with the slab held still, so by the reduced mass the stretch of a bond to one of its atoms is too low, by up to about half where that atom is much the lighter.", "search": "The learned potential PET-MAD relaxed 112 starts, which were made by docking it at random sites. It then tried 64 changes to the lowest. Another learned potential relaxed 144 more starts. DFT relaxed 5 of the proposed structures.", "known_errors": ["Against 9 binding energies of H, O and small molecules on Ru, Rh and Ir, derived from measurements, the mean absolute error was 0.33 eV (29% of the mean size) in rev-vdW-DF2, 0.49 (43%) in r²SCAN+rVV10, 0.33 (29%) in optB88-vdW and 0.29 (25%) in RPBE. In rev-vdW-DF2, all of them were too strong. RPBE's error is mostly that of NH₃ and two alkanes, which it binds too weakly or not at all. In rev-vdW-DF2, 7 differences between them of over 0.2 eV (0.61 on average) were 25% off, and 100% had the right sign. So rev-vdW-DF2 missed our pass mark (0.2 eV and 25%, with differences under 50% off and 85% right in sign). Trends between faces are barely tested. No measured case had a halogen, a precursor or a large ligand, or was on Mo or a compound.", "In all 26 whole reactions that were checked against tabulated enthalpies (of metal halides, carbonyls and RuO₄), all four methods put the way from the gaseous precursor to the film too far uphill, by a mean 1.6 to 1.9 eV a molecule (47% to 57% of the mean size). Their spread doesn't show this error, and how it's shared among the steps is unknown.", "A random 75 early fragments were searched again, about three times as hard and from another seed. In rev-vdW-DF2 that found a state over 0.1 eV lower (3% of a mean formation energy) in 6 of them, by at most 0.8 eV. The larger ones among them had had about 50 to 65 starts on PET-MAD, where later ones have 112."], "first_starts_that_became_something_else_on_PET-MAD": {"Mo(NH3)Br* + Br*": 36}, "formation_energy_eV": {"reaction": "Mo(solid) + 2 HBr(g) + NH3(g) → Mo(NH3)Br2* + H2(g)", "rev-vdW-DF2": -4.1, "r²SCAN+rVV10": -4.56, "optB88-vdW": -4.33, "RPBE": -2.71, "range": "1.85 eV, 47% of their mean size (0.46 eV without RPBE)", "signs": "agree"}, "in_rev-vdW-DF2": {"bonded": "Mo to 4 Mo; Br to 1 Mo (×2)", "bonds_to_the_slab_Å": {"Mo1–Mo(s)": [2.25, 2.86, 2.87, 3.22], "Br2–Mo(s)": [2.64], "Br3–Mo(s)": [2.64]}, "own_bonds_Å": {"Mo1–Br2": 2.6, "Mo1–Br3": 2.6, "Mo1–N4": 2.27, "N4–H5": 1.03, "N4–H6": 1.02, "N4–H7": 1.02}, "bader_charge_e": -0.36, "bader_charges_e": {"Mo1": 0.62, "Br2": -0.54, "Br3": -0.54, "N4": -1.04, "H5": 0.37, "H6": 0.38, "H7": 0.39}, "work_function_eV": {"clean": 4.15, "with_it": 3.41}, "d_band_centre_of_the_bonded_atoms_when_clean_eV": -0.3, "largest_move_of_a_slab_atom_Å": 0.3, "wavenumbers_cm-1": "49 58 69 87 107 121 140 140 159 176 215 238 366 585 610 1172 1586 1589 3332 3437 3449", "poses_and_their_eV_above_it_on_the_structures_mesh": [["Mo to 4 Mo; Br to 1 Mo (×2)", 0.0], ["Mo to 3 Mo and 1 N; Br to 1 Mo; Br to 2 Mo", 0.19], ["Mo to 4 Mo; Br to 1 Mo (×2)", 0.29]], "structure_Å": "Mo1 0.00 0.00 1.65; Br2 1.98 -1.52 2.37; Br3 -1.52 1.98 2.37; N4 -0.93 -0.92 3.50; H5 -0.59 -0.50 4.38; H6 -0.72 -1.92 3.53; H7 -1.94 -0.80 3.46; Mo(s) -1.02 -1.02 -0.08; Mo(s) 1.84 1.82 -0.28; Mo(s) -1.03 1.91 -0.22; Mo(s) 1.91 -1.04 -0.22"}, "doubts": ["Some of these results are doubtful; see the notes after them."], "notes_on_the_results": {"doubts": ["In DFT 2 of its 5 starts didn't stay whole, and the lowest of those became Mo(NH3)Br* + Br*, so this minimum may be a high and short-lived one, whose energy is no guide to how strongly the face binds it."]}, "run_times": ["a search for a fragment's poses with the learned potential PET-MAD (115 atoms): 972 s on 16 vCPUs (Intel Xeon).", "relaxations with a learned potential, and not DFT (115 atoms): 32 s on one shared H100.", "rev-vdW-DF2 relaxation of a slab, 6 runs (108 to 115 atoms): 56 to 610 s each on 16 vCPUs (AMD EPYC, Intel Xeon).", "rev-vdW-DF2 single point on a slab, with a search for lower electronic states, 3 runs (108 to 115 atoms): 31 to 1,487 s each on 16 vCPUs (AMD EPYC, Intel Xeon).", "r²SCAN+rVV10 single point on a slab, with a search for lower electronic states, 2 runs (108 to 115 atoms): 227 to 434 s each on 16 vCPUs (AMD EPYC).", "optB88-vdW single point on a slab, with a search for lower electronic states, 2 runs (108 to 115 atoms): 95 to 246 s each on 16 vCPUs (Intel Xeon).", "RPBE single point on a slab, with a search for lower electronic states, 2 runs (108 to 115 atoms): 89 to 122 s each on 16 vCPUs (Intel Xeon).", "rev-vdW-DF2 force constants of an adsorbate by finite differences in the DFT code, 2 runs (115 atoms): 337 to 899 s each on 16 vCPUs (AMD EPYC, Intel Xeon)."]}